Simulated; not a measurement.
{"formula": "Sr2CaWO6", "space_group": "P2_1/c", "property": "refractive index and optical absorption", "method": {"name": "r²SCAN by independent particles, moved to HSE06's gap, without excitons, local fields, phonons or spin–orbit coupling", "program": "dft", "known_error": "In our tests on 54 crystals with direct gaps over 1.2 eV, it missed the refractive index measured below the gap by 3% on average, while Abbe numbers were about a quarter too high, and absorption near the edge was often only half the measured."}, "notes": ["If p, d or f levels of W form a band edge, spin–orbit coupling mixes them, which can brighten a weak or forbidden transition, though not one that parity forbids.", "The onsets share the error of HSE06's gap. In our tests on 35 oxides of early transition metals to which it gave over 4 eV, HSE06's gap was always wider than the measured one, mostly an edge of absorption, by 1.0 eV on average.", "The remaining notes are on the crystal's structure and ground state.", "In a wide-gap oxide of Ti, V, Nb, Ta, Mo or W, the gap in r²SCAN is typically 0 to 15% below the measured edge of absorption, by our tests."], "values": {"refractive_index_at_long_wavelengths": 2.0, "electronic_permittivity": 4.01, "refractive_index_at_589_nm": 2.05, "refractive_index_at_589_nm_by_polarisation": {"at 10° from c": 2.04, "along b": 2.05, "nearly perpendicular to the bc plane": 2.06}, "birefringence_at_long_wavelengths": 0.011, "birefringence_at_589_nm": 0.013, "abbe_number": 28, "onset_of_direct_absorption_at_1_per_μm_eV": 4.91, "onset_above_band_gap_eV": 0.26, "onset_of_direct_absorption_at_10_per_μm_eV": 5.09, "direct_absorption_at_589_nm_per_μm": 0, "efficiency_of_an_ideal_solar_cell_0.5_μm_thick_by_direct_absorption_percent": 0.0}, "structure": {"cell": {"a": 5.759, "b": 5.876, "c": 10.026, "beta": 125.21}, "sites": [["Sr", "4e", 0.2391, 0.0429, 0.7484], ["Ca", "2a", 0, 0, 0], ["W", "2d", 0.5, 0, 0.5], ["O", "4e", 0.1915, 0.187, 0.4603], ["O", "4e", 0.2695, 0.7322, 0.4524], ["O", "4e", 0.3555, 0.0275, 0.2732]], "relaxed_in": "r²SCAN", "starting_structure": "a measured one from the Crystallography Open Database"}, "measured": ["The measured optical gap is 3.6 eV, at room temperature, from the onset of optical absorption, taken here to be of the form with space group P2_1/c (quoted by Berger and Neaton, Physical Review B, 2012).", "A measured optical gap includes the effect of vibrations, which usually narrow it, by as much as 1 eV in the widest gaps. The exciton's binding lowers it too, and only some calculations include that. It can lie above a calculated one where the gap is indirect or forbidden, or where it is read from a Tauc plot, which depends on the kind of transition that is assumed."], "ground_state": {"method": "r²SCAN", "program": "dft", "energy_above_hull_meV_per_atom": 0, "magnetic_order": "none"}, "notes_on_the_results": {"notes": ["Every transition is moved up by 1.07 eV, which makes the least direct gap 4.70 eV, as in HSE06. The band gap in HSE06 is 4.65 eV, and without phonons nothing is absorbed between the two.", "The transition across r²SCAN's least direct gap, at Γ, is forbidden or nearly so: its Kane energy 2|p|²/m is under 0.01 eV. The first transition at that point whose mean Kane energy is 1 eV or more lies 0.39 eV higher.", "The polarisations' onsets lie close together: their spread, from where one reaches 1 per μm to where all do, is 0.06 eV.", "Up to 12 eV, the mean ε₂, smoothed, has peaks of 7.3 at 5.9 eV and 5.0 at 9.6 eV."]}, "run_times": {"this_property": ["HSE06 single point with band energies (20 atoms, 24 k-points, bands at 5 k-points): 1.7 min on 16 vCPUs (AMD EPYC).", "r²SCAN single point with independent-particle optics, 2 runs (20 atoms, 75 k-points): 16 s (1 k-point for the optics, 75 empty bands) and 4.3 min (100 empty bands) on 4 vCPUs (AMD EPYC).", "Together these used 45 vCPU-minutes."]}}